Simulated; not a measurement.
{"what": "One Ne atom of 25 eV hits bare Cu(111), along the normal, as an ion from a plasma would", "aimed_at": "a point 0.1 Å from the highest Cu atom", "series": "Other records change one of the energy, the projectile, the angle, the aim and the surface.", "method": "Born–Oppenheimer dynamics on r²SCAN forces from plane-wave PAW DFT in VASP, at a cutoff of 400 eV, with the PAW files Cu and Ne_GW, the Γ point, Gaussian smearing of 0.2 eV and no dipole correction. Our script moved the atoms by velocity Verlet, with a varying time step. The slab was relaxed in r²SCAN, to forces of 0.03 eV/Å, and starts at rest, with no thermal or zero-point motion. The Ne arrives as a neutral atom with 25 eV far from the surface, and stands for an ion that has been neutralised on its way in. The atoms at the slab's back are on weak springs, with friction and a mass of at least 16 daltons, so that they take up the shock as a deep solid would. Atoms over 5.2 Å to the side of the first contact have a weaker friction, which takes up what would have spread sideways, unless the projectile has touched them or they're off their sites. Spin-polarised states are tried as atoms come loose, but only for H and for those with two or more unpaired electrons when free, and not always for fast ones, which can be taken out from 1 Å beyond a bond's length. If a trial's state is lower, and the atom or group that gains the moment is loose, that gets the difference back as motion, having been pulled back by too high a state. Otherwise the difference is lost. Whatever comes clear of the slab is taken out of the cell, and its energy is corrected for the rest of its way by calculating it and the slab apart. The run ends 60 fs after the last atom had 1 eV or was on its way out, or at a limit of time or steps. It goes on for up to 510 fs after the hardest collision while a halogen, or a projectile heavier than He, is driven in and most of the energy is potential, since it may then rebound. This one first stopped at 176 fs, and was continued in case a displaced atom had been slow only at its turning point. If a bond has changed, an atom other than H is over 2 Å from its place, or the slab has gained or lost an atom, it's then relaxed with its back held, which is a sudden quench.", "surface": "The slab was cut from the bulk crystal, with 5 atomic layers. The lowest 2 are held at the bulk's places. For this impact it was repeated sideways, to 2.58 times the area. The cell is Cu₁₅₅, over 170 Å², and 8.2 Å thick. Here only 31 atoms count as its back, and the rest are free.", "known_errors": "This is one trajectory, and no yield or mean. The first collision changes smoothly with the aim and the energy, but what leaves and what damage stays can change wholly with a shift of a few tenths of an Å, as a real surface's vibrations would bring. The surface is undamaged, where one under a plasma is soon disordered. The electrons stay in their ground state, so an ion's neutralisation energy and any heating of the electrons are left out. The usual cells' sizes and frictions were tested with the learned potential NEP89 and a ZBL repulsion, on 780 impacts of Ar at 25 to 75 eV on 13 surfaces, against cells of about 800 to 1,500 atoms, which for the amorphous ones were wider but no deeper. The projectile's fate was the same in 97%, and the energy that it kept differed by a mean 0.4% of the impact's. Where either cell lost an atom off its top, both lost as many in about 70%. The counts of broken bonds differed by 28% of their mean. In r²SCAN this method passed our check against measured scattering and trapping of noble gases on Pt and W, which doesn't test damage or sputtering. For Xe of 4 to 14 eV on Pt(111), the 89 of 96 trajectories that left at the measured angles lost a mean 47% of their energy, against 53% measured at 800 K (Rettner, Barker and Bethune, Phys. Rev. Lett. 67, 2183 (1991), read off a later replot). Their mean error was 11% of the loss, and 34% of its larger changes, of which 94% had the right sign. That met the mark that we had set beforehand. Of He atoms of 8, 15 and 25 eV on W(100), in a narrower cell of 64 atoms with the c(2×2) reconstruction, 0 of 32, 4 of 32, 9 of 32 weren't reflected, which a thin slab and a short run overstate, against 1%, 6%, 20% measured (van Gorkum and Kornelsen, Radiat. Eff. 52, 25 (1980)). That met the mark that we had set beforehand.", "depths": "Depths count down from the host's top, which is the highest atom of its own elements in the slab at rest, outside any loose molecule, and are negative above that. Bonds are judged by distance.", "first_atoms_near_the_line_of_flight_in_r²SCAN": [{"atom": "Cu", "depth_Å": 0.0, "off_the_line_by_Å": 0.1, "bonded_to": "9 Cu", "its_shortest_bond_Å": 2.51, "Bader_charge_e": -0.03}, {"atom": "Cu", "depth_Å": 2.08, "off_the_line_by_Å": 1.36, "bonded_to": "12 Cu", "its_shortest_bond_Å": 2.52, "Bader_charge_e": 0.03}, {"atom": "Cu", "depth_Å": 2.08, "off_the_line_by_Å": 1.47, "bonded_to": "12 Cu", "its_shortest_bond_Å": 2.52, "Bader_charge_e": 0.03}, {"atom": "Cu", "depth_Å": 2.08, "off_the_line_by_Å": 1.53, "bonded_to": "12 Cu", "its_shortest_bond_Å": 2.51, "Bader_charge_e": 0.03}], "starting_structure": {"about": "36 atoms at and beneath the first contact, relaxed in r²SCAN. All places are in Cartesian Å, with x and y from the aim, and z from the host's top. The line of flight crosses x = y = 0 at z = 0.00.", "cell": [[13.081, 5.035, 0.0], [-10.901, 8.811, 0.0], [0.0, 0.0, 22.2]], "atoms": ["Cu -0.09 -0.03 0.00", "Cu 2.09 1.22 0.00", "Cu 2.09 -1.29 0.00", "Cu -0.09 2.49 0.00", "Cu -0.09 -2.56 0.00", "Cu -2.28 1.22 0.00", "Cu -2.27 -1.29 0.00", "Cu 4.27 -0.04 0.00", "Cu 2.09 3.74 0.00", "Cu 2.09 -3.81 0.00", "Cu -2.27 3.74 0.00", "Cu -2.28 -3.81 0.00", "Cu -4.45 -0.04 0.00", "Cu 4.27 2.48 0.00", "Cu 4.28 -2.56 0.00", "Cu -0.09 5.00 0.00", "Cu -0.09 -5.07 0.00", "Cu -4.45 2.49 0.00", "Cu 1.36 -0.03 -2.08", "Cu -0.82 1.22 -2.08", "Cu -0.82 -1.29 -2.08", "Cu 1.36 2.49 -2.08", "Cu 1.37 -2.55 -2.08", "Cu -3.00 -0.03 -2.08", "Cu 3.55 1.23 -2.08", "Cu 3.54 -1.29 -2.08", "Cu -0.82 3.75 -2.08", "Cu -3.00 2.49 -2.08", "Cu -0.81 -3.81 -2.08", "Cu -3.00 -2.55 -2.08", "Cu 0.64 1.23 -4.15", "Cu 0.64 -1.29 -4.16", "Cu -1.54 -0.03 -4.16", "Cu 2.82 -0.04 -4.15", "Cu -1.55 2.49 -4.16", "Cu -1.55 -2.55 -4.15"]}, "run_times": ["r²SCAN relaxation in VASP (155 atoms): 2,697 s on 32 vCPUs (Intel Xeon).", "single points of a free atom or molecule in VASP, in several spin states (r²SCAN) (1 atoms): 35 s on 16 vCPUs (AMD EPYC).", "a leg of a r²SCAN trajectory in VASP, 3 runs (156 atoms): 1,711 to 12,169 s each on 32 vCPUs (AMD EPYC, Intel Xeon).", "r²SCAN relaxation in VASP, after an impact (155 atoms): 4,700 s on 32 vCPUs (Intel Xeon).", "single points in VASP (r²SCAN, r²SCAN+rVV10, PBEsol, RPBE), 2 runs (155 to 156 atoms): 1,046 to 1,386 s each on 32 vCPUs (AMD EPYC).", "single points of a free atom or molecule in VASP, in several spin states (r²SCAN, r²SCAN+rVV10, PBEsol, RPBE) (1 atoms): 72 s on 16 vCPUs (AMD EPYC).", "r²SCAN single point in VASP, with Bader's charges by critic2 (155 atoms): 992 s on 32 vCPUs (Intel Xeon)."]}